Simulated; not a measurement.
{"material": "amorphous SiO₂/largely crystalline HfO₂ with an oxide layer of 75% Tc and 25% Na", "family": "dipole layers between amorphous silica and largely crystalline hafnia", "design": {"dopant": "Na", "codopant": "Tc", "share": 75}, "added_cations_1e14_per_cm2": {"Na": 1.81, "Tc": 5.44}, "method": "Learned potentials made this structure. NEP89 quenched the two films, and PET-MAD relaxed them, and then, with every mass set to 25 u, melted the middle of the stack at 5000 K, held it at 3200 K for 4.5 ps, cooled it to 1400 K in 9 ps and then to 100 K, and relaxed it. r²SCAN at 500 eV (PAW, Γ point, dipole correction) then relaxed it for up to 12 steps, towards 0.12 eV/Å. Atoms tagged 0 stayed where the potentials put them, and those tagged 2 moved as one body. The undoped stacks' and crystalline oxides' values were calculated beforehand in the DFT code, with the same PAW files. A threshold shift is the vacuum step of a blank, which is the same stack with a layer of HfO₂, less this stack's. In trials with Tc alone, no chain of bonds joined the silica to the hafnia in 8 of 11 cells. The shift of such a cell is that of two separate faces with the oxide between them, and not of a bonded gate stack.", "check_against_measurements": "This method missed its check: for six elements, differences between mean shifts were 0.32 V off, where 0.25 was allowed and predicting no change gives 0.44. That supports a large change's direction, and not its size. The other quantities are unchecked. No measured shift was compared for Na. No measured shift was compared for Tc.", "limits": "There is no silicon channel, gate metal or fixed charge, and the layer was put at the interface by hand. The potentials have no explicit long-range electrostatics. PET-MAD's energies favour large dipoles more than r²SCAN's do, so it probably exaggerates differences between layers. The slab's free faces can set its gap. The melt's height is fixed by an assumed volume for each oxide, which the added thickness mostly repeats.", "note": "This is one small glass. Its step scatters from glass to glass by 0.6 to 1.2 V, depending on the layer, so only the mean of many is a prediction. A state's shares are as the DFT code divides it among the atoms, and another division would give other shares.", "zero_of_the_shifts": "The blank only adds HfO₂ to HfO₂, which should shift nothing, yet its vacuum step lies 0.26 ± 0.05 V from that of the stack with no layer, for an unknown cause. So the zero of these shifts is unsure by about that much, and those from the blank were mostly more negative than the measured ones.", "r2SCAN": {"vacuum_step_hafnia_less_silica_eV": -1.145, "slab_gap_eV": 0.719, "highest_filled_state_shares": {"O": 0.92, "Si": 0.06, "Hf": 0.0, "Tc": 0.0, "Na": 0.01}, "lowest_empty_state_shares": {"O": 0.49, "Si": 0.01, "Hf": 0.0, "Tc": 0.49, "Na": 0.0}, "threshold_shift_V": -0.535, "largest_force_left_eV_per_angstrom": 0.073, "dopants": {"Na": {"effective_coordination_number": 2.73, "oxygen_bond_angstrom": 2.236, "share_of_its_oxygens_on_Si": 1.0, "share_of_its_oxygens_on_Hf": 0.0}, "Tc": {"effective_coordination_number": 3.78, "oxygen_bond_angstrom": 1.715, "share_of_its_oxygens_on_Si": 0.12, "share_of_its_oxygens_on_Hf": 0.33}}, "Si_O_Si_bridges": 46, "oxygens_on_one_Si": 5, "O_O_bonds": 0}, "structure_from_the_learned_potentials": {"cell_angstrom": [10.5, 10.5, 32.0], "elements": "O O Si O O Si O Si Si O O O Si O O O O O O O O O O Si O O O O O Si Si O Si Si O O O O Si O O O O Si Si O Si Si Si O O Si Si O Si O O O Si O O O Si O Si O O Si O O O Si O O Hf O O O Hf O Hf O O O O O O Hf O O Hf O O O O O Hf O Hf O Hf O Hf O Hf Hf O Hf Hf Hf O Hf O O Hf O O Hf O Hf O Hf O O O O O O O O Hf Hf O Hf O O O O Hf O Hf O O O O O O Tc O Tc Tc O O O Tc Na O O Tc O O Tc O O O O O O O O Na O O O", "tags": "101110010000011110111100011001100101111000100010100000101101001000011010121221211211122112111121122211222212222121212122112212211112111222211212111111111111111111111111111111", "positions_angstrom": [[6.562, 7.341, 14.323], [4.267, 9.809, 9.061], [1.944, 0.68, 11.64], [0.08, 2.941, 13.75], [0.49, 1.448, 11.603], [1.011, 0.326, 7.014], [6.202, 9.382, 7.141], [7.774, 0.192, 12.211], [4.406, 6.244, 7.483], [1.91, 1.123, 5.913], [3.037, 5.492, 7.874], [6.726, 3.792, 5.453], [10.164, 8.204, 6.901], [1.191, 6.534, 10.193], [0.294, 3.956, 19.341], [6.783, 7.705, 11.677], [8.825, 3.117, 11.774], [7.624, 4.59, 7.871], [2.656, 4.747, 16.646], [4.627, 8.146, 13.34], [2.549, 0.425, 13.054], [2.874, 1.274, 10.376], [8.337, 10.475, 8.132], [10.288, 6.881, 9.443], [7.386, 8.302, 9.18], [1.805, 4.03, 9.601], [8.48, 9.601, 11.24], [5.408, 3.419, 7.735], [9.9, 5.67, 8.437], [4.864, 6.825, 14.419], [6.242, 8.323, 13.071], [10.489, 1.35, 7.72], [3.357, 1.663, 6.439], [1.78, 5.135, 10.782], [8.288, 2.269, 6.8], [0.744, 4.726, 11.99], [3.227, 5.287, 11.477], [2.605, 4.094, 13.749], [7.963, 8.168, 10.67], [9.252, 4.658, 5.949], [2.946, 2.609, 7.72], [0.332, 9.541, 6.288], [1.964, 9.645, 10.81], [2.288, 4.052, 8.049], [7.985, 3.82, 6.481], [8.599, 2.178, 9.435], [7.706, 2.653, 10.69], [4.647, 9.438, 7.52], [2.801, 10.35, 9.568], [0.233, 6.815, 6.266], [1.908, 10.267, 8.238], [6.268, 4.406, 8.724], [8.918, 1.454, 8.038], [4.84, 5.424, 6.117], [1.024, 4.218, 13.495], [10.433, 8.205, 8.516], [4.804, 5.495, 13.53], [6.645, 3.777, 10.17], [7.622, 9.087, 7.795], [9.175, 7.107, 10.599], [4.16, 0.255, 6.667], [5.475, 5.844, 8.691], [9.855, 2.108, 12.556], [4.175, 7.852, 7.273], [10.364, 5.351, 6.905], [8.543, 8.26, 6.742], [1.026, 4.237, 7.048], [3.925, 4.395, 12.714], [4.678, 3.099, 12.371], [4.233, 2.712, 5.523], [6.99, 1.33, 11.348], [5.255, 3.833, 6.138], [4.47, 9.472, 16.611], [6.731, 0.72, 26.486], [7.226, 2.449, 22.477], [6.734, 4.22, 26.496], [1.48, 0.718, 26.487], [9.861, 9.537, 16.689], [2.775, 9.461, 26.118], [6.733, 4.509, 17.272], [9.632, 7.755, 21.244], [9.501, 2.468, 24.727], [9.712, 8.032, 18.99], [9.875, 2.328, 17.485], [2.932, 7.699, 22.652], [9.172, 7.72, 26.539], [6.779, 5.967, 24.535], [1.893, 2.428, 22.379], [5.678, 9.436, 20.977], [6.776, 9.47, 24.529], [1.751, 5.992, 22.393], [3.524, 2.501, 20.978], [3.187, 9.479, 20.875], [5.624, 7.722, 22.887], [6.78, 2.476, 24.533], [8.134, 4.306, 22.634], [9.542, 4.455, 21.105], [1.528, 5.964, 24.535], [2.778, 2.464, 26.121], [6.732, 7.721, 26.488], [1.843, 9.438, 22.449], [8.389, 6.101, 20.854], [8.027, 9.467, 26.113], [4.248, 9.463, 24.727], [0.114, 0.718, 25.013], [8.028, 2.466, 26.117], [8.082, 6.83, 16.719], [8.028, 5.967, 26.12], [2.776, 5.962, 26.122], [0.113, 7.717, 25.014], [3.921, 7.714, 26.545], [7.04, 9.465, 22.422], [3.926, 4.212, 26.547], [5.668, 0.824, 22.811], [5.362, 7.714, 25.017], [0.388, 7.688, 22.923], [4.25, 5.964, 24.734], [9.699, 0.579, 21.323], [1.48, 7.714, 26.49], [0.117, 4.217, 25.017], [2.96, 0.7, 22.675], [4.398, 0.62, 21.174], [9.172, 0.714, 26.538], [9.499, 9.468, 24.721], [5.629, 4.113, 22.757], [3.92, 0.709, 26.54], [1.53, 2.474, 24.534], [0.443, 0.768, 22.918], [0.368, 4.112, 22.685], [8.196, 0.668, 22.77], [7.013, 6.04, 22.406], [5.367, 4.216, 25.021], [2.869, 4.249, 22.664], [4.311, 4.405, 21.204], [1.988, 2.169, 18.03], [4.253, 2.467, 24.733], [1.526, 9.465, 24.531], [9.176, 4.215, 26.541], [5.362, 0.714, 25.015], [8.437, 9.494, 20.87], [4.38, 7.733, 21.167], [1.483, 4.217, 26.495], [8.171, 7.752, 22.707], [9.5, 5.967, 24.731], [3.094, 6.962, 14.881], [7.665, 4.916, 14.791], [1.172, 6.956, 16.892], [3.854, 9.484, 18.178], [0.375, 6.086, 20.943], [1.923, 5.967, 15.789], [6.984, 5.72, 16.094], [0.856, 1.808, 20.612], [4.979, 3.961, 19.153], [5.644, 6.042, 20.946], [0.49, 2.326, 18.75], [2.559, 8.663, 12.81], [6.627, 1.942, 17.806], [6.665, 9.901, 13.127], [6.488, 3.076, 19.022], [0.606, 5.364, 14.659], [4.383, 8.006, 18.965], [9.238, 9.52, 18.237], [5.213, 6.317, 15.983], [2.175, 9.506, 18.039], [4.405, 0.452, 18.984], [7.572, 9.597, 18.09], [7.94, 3.897, 19.412], [3.138, 6.0, 20.826], [9.922, 0.487, 19.109], [6.238, 2.133, 20.572], [4.642, 1.152, 13.211], [0.448, 9.392, 21.057], [8.903, 0.905, 13.125], [8.889, 2.452, 21.152]]}, "structure_after_r2SCAN": {"cell_angstrom": [10.5, 10.5, 32.0], "elements": "O O Si O O Si O Si Si O O O Si O O O O O O O O O O Si O O O O O Si Si O Si Si O O O O Si O O O O Si Si O Si Si Si O O Si Si O Si O O O Si O O O Si O Si O O Si O O O Si O O Hf O O O Hf O Hf O O O O O O Hf O O Hf O O O O O Hf O Hf O Hf O Hf O Hf Hf O Hf Hf Hf O Hf O O Hf O O Hf O Hf O Hf O O O O O O O O Hf Hf O Hf O O O O Hf O Hf O O O O O O Tc O Tc Tc O O O Tc Na O O Tc O O Tc O O O O O O O O Na O O O", "tags": "101110010000011110111100011001100101111000100010100000101101001000011010121221211211122112111121122211222212222121212122112212211112111222211212111111111111111111111111111111", "positions_angstrom": [[6.614, 7.374, 14.329], [4.267, 9.809, 9.061], [1.99, 0.717, 11.628], [0.105, 2.966, 13.744], [0.535, 1.485, 11.596], [1.011, 0.326, 7.014], [6.202, 9.382, 7.141], [7.806, 0.211, 12.207], [4.406, 6.244, 7.483], [1.91, 1.123, 5.913], [3.037, 5.492, 7.874], [6.726, 3.792, 5.453], [10.164, 8.204, 6.901], [1.199, 6.551, 10.176], [0.555, 3.777, 19.537], [6.792, 7.737, 11.685], [8.851, 3.133, 11.766], [7.624, 4.59, 7.871], [2.533, 4.791, 16.636], [4.658, 8.173, 13.372], [2.604, 0.48, 13.042], [2.896, 1.294, 10.346], [8.337, 10.475, 8.132], [10.288, 6.881, 9.443], [7.386, 8.302, 9.18], [1.832, 4.04, 9.609], [8.494, 9.62, 11.227], [5.408, 3.419, 7.735], [9.9, 5.67, 8.437], [4.945, 6.837, 14.432], [6.272, 8.356, 13.087], [10.489, 1.35, 7.72], [3.357, 1.663, 6.439], [1.794, 5.162, 10.77], [8.288, 2.269, 6.8], [0.748, 4.729, 11.959], [3.217, 5.359, 11.502], [2.578, 4.269, 13.804], [7.969, 8.183, 10.668], [9.252, 4.658, 5.949], [2.946, 2.609, 7.72], [0.332, 9.541, 6.288], [1.985, 9.676, 10.824], [2.288, 4.052, 8.049], [7.985, 3.82, 6.481], [8.599, 2.178, 9.435], [7.722, 2.67, 10.689], [4.647, 9.438, 7.52], [2.808, 10.359, 9.563], [0.233, 6.815, 6.266], [1.908, 10.267, 8.238], [6.268, 4.406, 8.724], [8.918, 1.454, 8.038], [4.84, 5.424, 6.117], [0.996, 4.276, 13.479], [10.433, 8.205, 8.516], [4.852, 5.514, 13.535], [6.654, 3.786, 10.172], [7.622, 9.087, 7.795], [9.183, 7.119, 10.606], [4.16, 0.255, 6.667], [5.475, 5.844, 8.691], [9.89, 2.128, 12.541], [4.175, 7.852, 7.273], [10.364, 5.351, 6.905], [8.543, 8.26, 6.742], [1.026, 4.237, 7.048], [3.908, 4.462, 12.734], [4.577, 3.127, 12.375], [4.233, 2.712, 5.523], [7.007, 1.354, 11.365], [5.255, 3.833, 6.138], [4.712, 9.299, 16.891], [7.181, 0.538, 26.752], [7.649, 2.271, 22.739], [7.184, 4.038, 26.762], [1.93, 0.536, 26.753], [10.087, 9.491, 16.992], [3.226, 9.278, 26.384], [6.774, 4.595, 17.545], [10.058, 7.577, 21.483], [9.952, 2.286, 24.993], [10.032, 7.901, 19.227], [10.498, 2.048, 17.603], [3.371, 7.525, 22.935], [9.623, 7.538, 26.805], [7.23, 5.784, 24.801], [2.347, 2.245, 22.667], [6.096, 9.251, 21.25], [7.226, 9.288, 24.795], [2.178, 5.826, 22.661], [3.96, 2.319, 21.282], [3.599, 9.291, 21.141], [6.074, 7.544, 23.147], [7.23, 2.294, 24.799], [8.578, 4.122, 22.916], [9.977, 4.262, 21.397], [1.978, 5.782, 24.801], [3.228, 2.282, 26.386], [7.182, 7.539, 26.754], [2.258, 9.258, 22.709], [8.816, 5.897, 21.114], [8.478, 9.284, 26.379], [4.698, 9.28, 24.993], [0.564, 0.536, 25.279], [8.479, 2.284, 26.383], [8.032, 6.932, 16.888], [8.478, 5.785, 26.386], [3.227, 5.78, 26.388], [0.563, 7.535, 25.28], [4.372, 7.532, 26.811], [7.475, 9.295, 22.682], [4.376, 4.03, 26.813], [6.112, 0.654, 23.062], [5.812, 7.532, 25.283], [0.824, 7.516, 23.169], [4.701, 5.782, 25.0], [10.125, 0.43, 21.591], [1.93, 7.532, 26.756], [0.567, 4.035, 25.283], [3.397, 0.506, 22.952], [4.814, 0.426, 21.448], [9.623, 0.532, 26.804], [9.95, 9.286, 24.987], [6.078, 3.906, 23.009], [4.371, 0.527, 26.806], [1.981, 2.292, 24.8], [0.884, 0.595, 23.178], [0.809, 3.924, 22.946], [8.64, 0.507, 23.039], [7.454, 5.86, 22.667], [5.817, 4.034, 25.287], [3.305, 4.082, 22.964], [4.718, 4.235, 21.506], [2.497, 2.117, 18.448], [4.703, 2.285, 24.999], [1.976, 9.283, 24.797], [9.626, 4.033, 26.807], [5.812, 0.532, 25.281], [8.861, 9.346, 21.116], [4.803, 7.548, 21.447], [1.934, 4.035, 26.761], [8.614, 7.582, 22.946], [9.951, 5.785, 24.997], [3.134, 6.967, 14.884], [7.707, 4.929, 15.044], [1.129, 7.058, 16.746], [4.168, 9.304, 18.483], [0.802, 5.902, 21.203], [1.891, 6.009, 15.712], [6.99, 5.747, 16.314], [1.281, 1.673, 20.886], [5.276, 3.761, 19.446], [6.062, 5.851, 21.223], [0.928, 2.161, 19.004], [2.562, 8.723, 12.883], [6.852, 1.882, 17.901], [6.704, 9.932, 13.14], [6.765, 2.877, 19.238], [0.535, 5.444, 14.606], [4.746, 7.829, 19.234], [9.525, 9.418, 18.559], [5.243, 6.32, 16.01], [2.482, 9.335, 18.415], [4.777, 0.265, 19.257], [7.861, 9.531, 18.475], [8.205, 3.724, 19.529], [3.552, 5.824, 21.11], [10.278, 0.398, 19.386], [6.657, 1.886, 20.759], [4.685, 1.201, 13.25], [0.86, 9.232, 21.307], [8.952, 0.914, 13.108], [9.25, 2.293, 21.355]]}, "run_times": ["melt and quench of 2 cells with the learned potential PET-MAD, 64 runs (174 atoms): 2,402 to 5,936 s each on 4 vCPUs (AMD EPYC, Intel Xeon).", "r²SCAN relaxation, 128 runs (174 atoms): 200 to 1,229 s each on 16 vCPUs (AMD EPYC, Intel Xeon).", "HSE06 single point, 3 runs (174 atoms): 1,116 to 1,695 s each on 16 vCPUs (Intel Xeon)."]}